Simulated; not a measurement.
{"formula": "Mg3B7O13S", "space_group": "I-4c2", "property": "effective masses", "method": {"name": "r²SCAN without spin–orbit coupling or phonons, as the bare bands' conductivity masses, averaged over each edge's carriers at 300 K", "program": "The DFT code and BoltzTraP2 26.3.1"}, "notes": ["A carrier's mass is the harmonic mean over directions.", "The distance to the next band is the least at one k-point, among the states within 0.1 eV of the edge.", "A density-of-states mass is that of one band with both spins which would hold as many carriers.", "The moments are held in their order, which a real crystal may have lost at 300 K. Another order, even of nearly the same energy, can halve or double a heavy mass.", "Coordinates of k are in the reciprocal axes of the conventional cell.", "The remaining notes are on the crystal's structure and ground state.", "Where the moments lie on non-metals, the gap in r²SCAN can be far narrower than a hybrid functional's.", "r²SCAN can choose the wrong magnetic order, or give one to a crystal that really has none."], "caution": "Some of these results are doubtful; see the notes after them.", "values": {"electron_mass_mₑ": 8.5, "electron_masses_by_direction_mₑ": {"in the ab plane": 7.8, "along c": 10}, "electron_density_of_states_mass_mₑ": 5.1, "effective_density_of_conduction_states_at_300_K_per_cm3": 2.9e+20, "conduction_bottom_at": "zone-boundary point k = (0.5, 0.5, 0)", "distance_to_the_next_conduction_band_of_its_spin_eV": 0.0, "distance_to_the_conduction_bottom_of_the_other_spin_eV": "over 5", "hole_mass_mₑ": 7.8, "hole_masses_by_direction_mₑ": {"in the ab plane": 14, "along c": 4.1}, "hole_density_of_states_mass_mₑ": 6.5, "effective_density_of_valence_states_at_300_K_per_cm3": 4.2e+20, "valence_top_at": "Γ", "distance_to_the_next_valence_band_of_its_spin_eV": 0.0, "distance_to_the_valence_top_of_the_other_spin_eV": 0.24}, "structure": {"cell": {"a": 8.525, "c": 12.045}, "sites": [["Mg", "4b", 0, 0, 0], ["Mg", "8e", 0.2205, 0.2205, 0.25], ["B", "4c", 0, 0.5, 0.25], ["B", "8h", 0.249, 0.749, 0], ["B", "16i", 0.0018, 0.339, 0.9197], ["O", "4d", 0, 0.5, 0], ["O", "16i", 0.0798, 0.3818, 0.8187], ["O", "16i", 0.0839, 0.2212, 0.9804], ["O", "16i", 0.1591, 0.2996, 0.4021], ["S", "4a", 0, 0, 0.25]], "relaxed_in": "r²SCAN", "starting_structure": "a calculated one from the Open Quantum Materials Database"}, "ground_state": {"method": "r²SCAN", "program": "dft", "energy_above_hull_meV_per_atom": 43, "magnetic_order": "ferromagnetic", "kind_of_order_is_decided_in_this_method": false}, "notes_on_the_results": {"notes": ["Electrons, whose edge lies at the zone-boundary point k = (0.5, 0.5, 0): 7.82 mₑ in the ab plane and 10.4 along c, with a harmonic mean of 8.52. Their density-of-states mass, that of one band with both spins which would hold as many carriers as all their valleys do, is 5.06 mₑ. At the edge's own wavevector, the next band of its spin lies 0.09 eV higher. Among the states within 0.1 eV of the edge, that vertical distance falls to zero. The other spin's edge lies about 5.61 eV higher.", "The gap of these bands, 1.03 eV, is well under HSE06's, 2.06, so their edges may be other states than the real ones, or have other shapes.", "The remaining notes are on the crystal's structure and ground state.", "The crystal's relaxation began in space group F-43c with 48 atoms in the primitive cell, and didn't keep that symmetry.", "The magnetic order is undecided, since the lowest states are too close to rank with confidence.", "The gap depends on the order: in r²SCAN and on the same k-points, another state, with opposed spins and no net moment, has a gap that is 0.10 eV wider."], "on_the_method": {"known_error": "We have no test on magnets or on bands as narrow as its electrons' and holes', whose masses depend strongly on the functional, and whose real carriers often hop as small polarons."}}, "run_times": {"this_property": ["r²SCAN single point with band energies, 5 runs (48 atoms, 5×5×5 k-mesh, spin-polarised): from 25 s (bands at 18 k-points) to 7.2 min (bands at 320 k-points) on 16 vCPUs (AMD EPYC), summing to 15 min.", "BoltzTraP2, band interpolation and Boltzmann transport (48 atoms, 8 bands, 153 irreducible k-points): 4 s on 4 vCPUs (Intel Xeon).", "Together these used 4.0 vCPU-hours."]}}